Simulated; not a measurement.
{"step": "cyclo[C(CHCH)CHCHCHCH]* → cyclo[C(CCH)CHCHCHCH]* + H*", "face": "CoAl(110)", "about": "Part of a network of reactions for the thermal atomic layer deposition of CoAl on itself. The slab was cut from the crystal at rev-vdW-DF2's lattice (a = 2.839 Å), and is 6.2 Å thick, with its lowest 50% of atoms held and Al and Co outermost. It's the face that NiAl and RhAl have lowest in rev-vdW-DF2, and its surface energy is 5% above that of CoAl's own lowest, (210), at the middle of the film's range of chemical potentials. In rev-vdW-DF2's tests of this slab with Cl, CO and an adatom, a finer k-mesh than the energies' moved an energy of adsorption by up to 0.02 eV (0.8%), a wider cell (where the site was the same) by 0.006 eV (0.3%), and more held layers by 0.04 eV (1.9%), where the percentages are of those energies' mean size. The clean slab has no moment in rev-vdW-DF2, but r²SCAN+rVV10 has a magnetic state that is 41 meV an atom lower, which isn't used.", "method": "Plane-wave PAW DFT in our DFT code. rev-vdW-DF2 made the structures and vibrations, from starts that learned potentials proposed, and r²SCAN+rVV10, optB88-vdW and RPBE are single points on those structures. optB88-vdW is close kin to rev-vdW-DF2, so their agreement shows little, and RPBE has no dispersion, so it binds large fragments too weakly. A star marks what is adsorbed. Each fragment is alone in its cell on a clean face, where a film that grows is crowded and rough. Energies are electronic, with no zero-point energy unless they say so. The slab is Al32Co32, with its lowest 32 atoms held, in a cell of 0.91 nm² by 22.5 Å, with a dipole correction. Its k-mesh is 2×2 shifted for structures and 3×3 shifted for energies, which are extrapolated from a Gaussian smearing of 0.2 eV. Each energy had a search for lower electronic states. rev-vdW-DF2's also tested for a magnet, and the other methods have spin only where it found one. Wavenumbers are with the slab held still, so by the reduced mass the stretch of a bond to one of its atoms is too low, by up to about half where that atom is much the lighter. Reactants and products are each at their lowest found, and apart, from runs that aren't among those timed here. Atoms count as bonded within 1.22 times the sum of their covalent radii plus 0.1 Å, and hollows of different stacking aren't told apart.", "search": "The learned potential PET-MAD began 18 scans and 40 guesses with the bonds half made, and refined the lowest, which it also tried at 24 other places. Another learned potential climbed from 32 copies of the lowest tops. DFT tried 1 of the lowest paths, and a lower one may exist. Moves between sites and conformers are taken to be faster than the step. One calculator jumped between all these structures, which is the likely cause of any warning on its trajectory's energy.", "known_errors": ["Against 15 barriers of small molecules on Ru, Rh, Ir and NiAl, derived from measurements (three are those of functionals that match molecular beams, one of them RPBE), the mean absolute error was 0.41 eV (46% of the mean size) in rev-vdW-DF2, 0.50 (55%) in r²SCAN+rVV10, 0.35 (39%) in optB88-vdW and 0.16 (18%) in RPBE. On average rev-vdW-DF2 put the 7 from the gas 0.56 eV (77%) too low, the 5 splittings on the surface 0.29 eV (31%) too low and the 3 recombinations 0.28 eV (22%) too high. In rev-vdW-DF2, 29 differences between them of over 0.2 eV (0.87 on average) were 58% off, and 86% had the right sign. So rev-vdW-DF2 missed our pass mark (0.2 eV and 25%, with differences under 50% off and 85% right in sign). RPBE met it. Trends between faces are barely tested. No measured case had a halogen, a precursor or a large ligand, or was on Mo or a silicide.", "A random 162 steps were searched again on PET-MAD alone, about three times as hard and from another seed. In rev-vdW-DF2 its top was over 0.1 eV lower (about 14% of a typical barrier) in 24, and that much higher in 11. Only 10 of the lower ones were converged saddles that lead to the products, and those were at most 0.5 eV lower.", "As a test of the program alone, VASP made r²SCAN+rVV10 single points on the same structures for 1099 steps of smaller fragments without spin. Its barriers differed from our DFT code's by a mean 0.004 eV (0.6% of their mean size), and by at most 0.03."], "outcome": "The top is a saddle that was converged on DFT's forces, with a negative curvature along its mode. DFT relaxations from its two sides gave the structures before and after it. Those could stop at 0.05 eV/Å, so either may be a shelf and no true minimum.", "top_above_the_reactants_eV": {"rev-vdW-DF2": 0.7, "r²SCAN+rVV10": 0.59, "optB88-vdW": 0.78, "RPBE": 0.8, "range": "0.21 eV, 29% of their mean size (0.19 eV without RPBE)"}, "reaction_energy_eV": {"rev-vdW-DF2": -0.34, "r²SCAN+rVV10": -0.56, "optB88-vdW": -0.25, "RPBE": -0.24, "range": "0.32 eV, 92% of their mean size (0.31 eV without RPBE)", "signs": "agree"}, "rates": {"about": "By transition-state theory, at kT/h over the highest in free energy of the top and the two sides, with no tunnelling, diffusion or count of equivalent paths. Where two fragments meet, a constant is per site, and is to be multiplied by both coverages. The adsorbate's atoms vibrate harmonically on a rigid slab, with imaginary modes and those under 50 cm⁻¹ raised to that, which understates the entropy of what is loosely bound.", "°C": [200, 300, 400], "forward": {"rev-vdW-DF2_zero_point_change_to_the_top_eV": -0.15, "rev-vdW-DF2_prefactor_over_the_top_at_300_°C_per_s": "6.8e+12", "log10_rate_constant_per_s": {"rev-vdW-DF2": [6.9, 8.0, 8.8], "r²SCAN+rVV10": [8.1, 9.0, 9.6], "optB88-vdW": [6.0, 7.2, 8.1], "RPBE": [5.8, 7.1, 8.0], "range": [2.3, 1.9, 1.6], "range_without_RPBE": [2.1, 1.8, 1.5]}}, "backward": {"rev-vdW-DF2_zero_point_change_to_the_top_eV": 0.01, "rev-vdW-DF2_prefactor_over_the_top_at_300_°C_per_s": "4.3e+12", "log10_rate_constant_per_s": {"rev-vdW-DF2": [1.5, 3.5, 4.8], "r²SCAN+rVV10": [0.3, 2.5, 4.0], "optB88-vdW": [1.5, 3.5, 4.8], "RPBE": [1.4, 3.4, 4.8], "range": [1.2, 1.0, 0.8], "range_without_RPBE": [1.2, 1.0, 0.8]}}}, "in_rev-vdW-DF2": {"apart": {"cyclo[C(CHCH)CHCHCHCH]*": "C to 1 Al and 2 Co; C to 1 Co (×4); C to 1 Al (×2)", "cyclo[C(CCH)CHCHCHCH]*": "C to 1 Al and 2 Co (×2); C to 1 Al; C to 1 Co (×4)", "H*": "H to 2 Co"}, "along_the_path": {"before": {"eV_against_the_top_on_the_structures_mesh": -0.71, "parting_C3–H4_Å": 1.1, "bonded": "C to 1 Al and 2 Co; C to 1 Co (×4); C to 1 Al; C to 1 Al and 1 Co"}, "top": {"eV_against_the_top_on_the_structures_mesh": 0.0, "parting_C3–H4_Å": 1.54, "bonded": "C to 1 Al and 2 Co; C to 1 Al and 1 Co; H to 1 Co; C to 1 Al; C to 1 Co (×4)"}, "after": {"eV_against_the_top_on_the_structures_mesh": -0.89, "parting_C3–H4_Å": 3.05, "bonded": "C to 1 Al and 2 Co (×2); H to 2 Co; C to 1 Al; C to 1 Co (×4)"}}, "at_the_top": {"bonds_to_the_slab_Å": {"C1–Co(s)": [1.9, 2.21], "C1–Al(s)": [2.32], "C3–Co(s)": [1.96], "C3–Al(s)": [2.19], "H4–Co(s)": [1.56], "C5–Al(s)": [2.2], "C6–Co(s)": [2.06], "C8–Co(s)": [2.1], "C10–Co(s)": [2.1], "C12–Co(s)": [2.2]}, "own_bonds_Å": {"C1–C3": 1.41, "C3–C5": 1.4, "C5–C6": 1.49, "C6–C8": 1.45, "C8–C10": 1.49, "C5–C12": 1.49, "C10–C12": 1.44}, "bader_charge_e": -1.74, "bader_charges_e": {"C1": -0.52, "C3": -0.42, "C5": -0.17, "C6": -0.2, "C8": -0.2, "C10": -0.16, "C12": -0.17}, "work_function_eV": {"clean": 5.0, "with_it": 4.12}, "d_band_centre_of_the_bonded_atoms_when_clean_eV": -0.72, "largest_move_of_a_slab_atom_Å": 0.27, "wavenumbers_cm-1": "840i 134 157 194 249 282 335 386 448 489 543 566 596 620 665 736 741 788 807 826 895 903 938 990 1031 1054 1108 1145 1217 1268 1294 1332 1473 1714 2940 3023 3059 3073 3087", "structure_Å": "C1 0.00 0.00 1.41; H2 -0.50 0.47 2.27; C3 0.49 -1.31 1.53; H4 -0.60 -2.39 1.37; C5 1.67 -1.98 1.90; C6 1.83 -3.45 1.79; H7 1.09 -4.11 2.26; C8 3.24 -3.76 1.86; H9 3.61 -4.64 2.39; C10 3.99 -2.47 1.96; H11 4.93 -2.42 2.51; C12 3.04 -1.40 1.95; H13 3.24 -0.43 2.40; Al(s) -1.68 0.74 0.00; Co(s) 0.79 0.67 -0.19; Co(s) -0.78 -1.57 0.06; Al(s) 1.70 -1.65 -0.27; Co(s) 2.50 -3.99 -0.08; Co(s) 4.06 -1.66 0.02"}}, "run_times": ["a search for a fragment's poses with the learned potential PET-MAD (77 atoms): 477 s on 16 vCPUs (AMD EPYC).", "a search for a step's saddles with the learned potential PET-MAD (77 atoms): 408 s on 16 vCPUs (AMD EPYC).", "rev-vdW-DF2 search for a saddle and its ends in our DFT code, with the learned potential PET-MAD choosing the steps (77 atoms): 241 s on 16 vCPUs (AMD EPYC).", "rev-vdW-DF2 relaxation of a slab in our DFT code (64 atoms): 17 s on 16 vCPUs (AMD EPYC).", "rev-vdW-DF2 single point on a slab in our DFT code, with a search for lower electronic states, 3 runs (64 to 77 atoms): 11 to 548 s each on 16 vCPUs (AMD EPYC, Intel Xeon).", "r²SCAN+rVV10 single point on a slab in our DFT code, with a search for lower electronic states, 2 runs (64 to 77 atoms): 62 to 94 s each on 16 vCPUs (AMD EPYC).", "optB88-vdW single point on a slab in our DFT code, with a search for lower electronic states, 2 runs (64 to 77 atoms): 23 to 108 s each on 16 vCPUs (AMD EPYC, Intel Xeon).", "RPBE single point on a slab in our DFT code, with a search for lower electronic states, 2 runs (64 to 77 atoms): 15 to 34 s each on 16 vCPUs (AMD EPYC, Intel Xeon).", "searches for saddles and their ends with a learned potential, and not DFT (77 atoms): 5 s on one shared H100.", "rev-vdW-DF2 force constants of an adsorbate by finite differences in our DFT code, 3 runs (77 atoms): 316 to 795 s each on 16 vCPUs (Intel Xeon)."]}